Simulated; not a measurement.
{"subject": "Diffusion of one Zr adatom on Pt(111)", "series": ["Adatoms on Pt(111), in which the adatom changes", "Zr adatoms on metals' close-packed faces, in which the substrate's metal changes"], "substrate": "The cell has Pt₆₄ and one adatom, in 11.10 × 11.10 Å at 60°, and is 22.3 Å high. It was cut from the fcc crystal (a = 3.926 Å in r²SCAN+rVV10), with close-packed rows along x, and its lowest 32 atoms are held. The clean slab was relaxed in each semilocal method, also from one random shake, which found nothing lower by over 0.02 eV. No other reconstruction was tried, whatever the real face does.", "method": {"r²SCAN+rVV10": "Plane-wave PAW in the DFT code, with a cutoff of 570 eV (the middle of a smooth one), 3 × 3 k-points centred on Γ, Gaussian smearing of 0.15 eV extrapolated to zero, and a dipole correction. Sites and saddles were run without spin, unless a test of each found a lower magnetic state. Each site and saddle is converged to 0.03 eV/Å on DFT's own forces, and each saddle's DFT curvature along its path is negative or nearly zero, unless a doubt says otherwise. Forces had an SCF tolerance of 1e-6 eV an atom, which is looser than the default. Each energy had the default, and the program's search for lower electronic states.", "PBEsol": "Converged in the same way at its own lattice constant (-0.2%), with a cutoff of 420 eV. Its points began at r²SCAN+rVV10's, and it had no search of its own for other sites or paths.", "RPBE": "Converged in the same way at its own lattice constant (+1.7%), with a cutoff of 420 eV. Its points began at r²SCAN+rVV10's, and it had no search of its own for other sites or paths.", "search": "The learned potential PET-MAD-S v1.6.0 and then PET-OMAD-S v1.0.0, corrected to this case's 10 r²SCAN+rVV10 points, proposed the structures. From 6 unlike places it found 2 sites and traced 2 paths between sites, and 4 exchanges with one surface atom, of which DFT followed the lowest if it came within about 0.6 eV of the hops. Every energy here is DFT's, but which sites a saddle joins, and the stability of each point in other directions, rest on that corrected potential. An exchange that DFT didn't follow can still end far below the adatom's lowest site.", "left_out": "The energies have no zero-point or thermal part, and no spin–orbit coupling. The cell is neutral, and the surface has no defects but those named."}, "known_errors": ["Against 87 measured barriers on flat faces, mostly of metals, r²SCAN+rVV10's median error is 26% (0.08 eV), more often too high than too low, which misses our mark of 20%. Between cases that share an adatom or a substrate and differ by over 0.1 eV, it has the right order in 169 of 186 pairs, with a mean error of 47% of the mean difference. The measurements have errors too, and those of different laboratories sometimes differ severalfold. On the 67 that all three have, the median errors are 25% in r²SCAN+rVV10, 26% in PBEsol and 19% in RPBE.", "Against 26 measured adsorption energies of metal atoms, nearly all on metals, r²SCAN+rVV10's median error is 26% (0.53 eV; always guessing the measured median gives 15%), and it binds too strongly in 21. That misses our mark of 10%.", "A harder search from other starts, begun on another potential, was made for 24 random cases of this sort. It changed none of 31 barriers by over 0.03 eV, and 2 more had a value in only one of the searches. Rearranged structures are only met by chance, and it met one over 0.1 eV below the usual search's lowest in 1 of those cases. In one its lowest site was 1.6 eV (20%) higher.", "In 15 random cases on flat metals, two more layers with a finer k-mesh and more vacuum changed barriers by a mean of 0.01 eV (2% of their mean size) and at most 0.03 eV, and adsorption energies by a mean of 0.04 eV (1% or less of their mean size) and at most 0.14 eV. In 1 case the larger cell gave no barrier. In one more the two cells' lowest sites were unlike structures, 2.8 eV apart.", "In 11 random cases on flat metals, a wider cell changed barriers by a mean of 0.01 eV (3% of their mean size) and at most 0.07 eV, and adsorption energies by a mean of 0.04 eV (1% of their mean size) and at most 0.11 eV. In one more the two cells' lowest sites were unlike structures, 1.1 eV apart."], "meanings": "An adsorption energy is from the clean slab and the free atom, and is negative where the atom binds. A barrier for hopping is the highest saddle on the lowest route that was found from the adatom's lowest site to a copy of it, less that site's energy. A structure counts as rearranged, and not as a site, if an atom of the slab has left its place, or if the adatom lies over 2 Å below where it would touch the slab from above (by covalent radii).", "doubts": ["Some of these results are doubtful; see the notes after them."], "energies_eV": {"barrier for hopping, in the easiest direction": {"r²SCAN+rVV10": 0.189, "PBEsol": 0.209, "RPBE": 0.176}, "adsorption energy": {"r²SCAN+rVV10": -8.061, "PBEsol": -8.583, "RPBE": -7.438}}, "agreement_between_methods": ["The barrier for hopping spans 0.033 eV among these 3 methods, or 17% of their mean size.", "The adsorption energy spans 1.145 eV among these 3 methods, or 14% of their mean size.", "They agree on the sign of each energy that more than one of them gives."], "rates_per_second": {"about": "At 25, 100, 250 and 400 °C, for crossing one copy of that saddle from the site that its barrier counts from, by transition-state theory with no tunnelling or recrossing. Every method takes r²SCAN+rVV10's prefactors, which treat the adatom alone, on a held slab, as a quantum harmonic oscillator. The prefactors haven't been checked against measurements, and an error of 0.1 eV in a barrier changes a rate 49-fold at 25 °C and 5.6-fold at 400 °C.", "hopping, in the easiest direction": {"prefactor": "2.9e12, 2.9e12, 2.9e12, 2.9e12 (from vibrations of 3.7, 3.7 and 7.5 THz at the site, and 4.8 and 7.5 THz across the saddle)", "r²SCAN+rVV10": "1.9e9, 8.2e9, 4.4e10, 1.1e11", "PBEsol": "8.6e8, 4.4e9, 2.8e10, 7.9e10", "RPBE": "3.1e9, 1.2e10, 5.9e10, 1.4e11", "fastest_over_slowest": "3.6, 2.8, 2.1, 1.8"}}, "routes_in_r²SCAN+rVV10": {"barrier for hopping, in the easiest direction": "Routes of this height span the whole plane. On the corrected potential one of them has 2 moves, of 1.6 and 1.6 Å, and advances by (1.4, -2.4) Å."}, "sites_and_saddles_in_r²SCAN+rVV10": {"lowest site": {"place": "an hcp hollow (above an atom of the second layer)", "nearest_neighbours_A": "3 Pt at 2.45", "height_over_the_clean_slab's_outermost_atom_A": 1.81, "most_displaced_atom_of_the_slab": "Pt, by 0.15 Å", "adatom's_Bader_charge_e": 1.64, "adatom's_Hirshfeld_moment_muB": 0.0, "change_in_the_work_function_eV": -1.59, "atoms_around_the_adatom_A": "Zr 0.00 0.00 0.00; Pt -1.50 0.87 -1.73; Pt 1.50 0.87 -1.73; Pt 0.00 -1.74 -1.73; Pt 0.00 3.22 -1.78; Pt -2.79 -1.61 -1.78; Pt 2.79 -1.61 -1.78; Pt 0.00 0.00 -4.02"}, "saddle of the hop": {"energy_over_the_lowest_site_eV": 0.189, "place": "a bridge", "nearest_neighbours_A": "2 Pt at 2.40, 1 Pt at 2.72", "height_over_the_clean_slab's_outermost_atom_A": 1.81, "most_displaced_atom_of_the_slab": "Pt, by 0.23 Å", "adatom's_Bader_charge_e": 1.65, "adatom's_Hirshfeld_moment_muB": 0.0, "change_in_the_work_function_eV": -1.54, "adatom's_rough_share_of_the_motion_along_the_path": 0.86, "atoms_around_the_adatom_A": "Zr 0.00 0.00 0.00; Pt 1.59 -0.12 -1.79; Pt -1.60 -0.12 -1.79; Pt 0.00 2.22 -1.58; Pt 0.00 -2.45 -1.64; Pt 2.82 2.31 -1.79; Pt -2.82 2.31 -1.79; Pt 0.00 -0.93 -4.02"}, "other site 1": {"energy_over_the_lowest_site_eV": 0.07, "place": "an fcc hollow (above no atom of the second layer)", "nearest_neighbours_A": "3 Pt at 2.45", "height_over_the_clean_slab's_outermost_atom_A": 1.87, "most_displaced_atom_of_the_slab": "Pt, by 0.18 Å", "adatom's_Bader_charge_e": 1.62, "adatom's_Hirshfeld_moment_muB": 0.0, "change_in_the_work_function_eV": -1.59, "atoms_around_the_adatom_A": "Zr 0.00 0.00 0.00; Pt 0.00 1.73 -1.74; Pt 1.50 -0.86 -1.74; Pt -1.50 -0.86 -1.74; Pt 2.79 1.61 -1.84; Pt 0.00 -3.22 -1.84; Pt -2.79 1.61 -1.84"}}, "clean_surface": {"work_function_eV": {"r²SCAN+rVV10": 5.83, "PBEsol": 5.81, "RPBE": 5.55}, "top_layer's_d_band_centre_from_the_Fermi_level_eV": {"r²SCAN+rVV10": {"Pt": -2.36}}}, "free_atom": {"moment_muB": {"r²SCAN+rVV10": 4.0, "PBEsol": 4.0, "RPBE": 2.0}, "note": "Each is that method's lowest state, while the real atom has 2 unpaired electrons (by ASE's table)."}, "notes_on_the_results": {"doubts": ["For the lowest site, saddle of the hop, other site 1 and clean slab, the program warned in r²SCAN+rVV10 that it couldn't rule out a lower magnetic state."]}, "run_times": ["r²SCAN+rVV10 relaxation of a bulk metal in the DFT code (1 atoms): 10 s on 8 vCPUs (AMD EPYC).", "r²SCAN+rVV10 relaxation of a clean slab (64 atoms): 1,161 s on 16 vCPUs (AMD EPYC).", "search for sites and paths on the learned potential PET-MAD-S v1.6.0 (65 atoms): 137 s on 8 vCPUs (Intel Xeon).", "r²SCAN+rVV10 single points that steer the search in the DFT code, 2 runs (65 atoms): 27 to 30 s each on one H100.", "search for sites and paths on the learned potential PET-OMAD-S v1.0.0, corrected to the DFT points so far, 2 runs (65 atoms): 119 s each on 8 vCPUs (AMD EPYC, Intel Xeon).", "r²SCAN+rVV10 points that settle a minimum, and its search for lower states, in the DFT code, 2 runs (65 atoms): 72 to 79 s each on one H100.", "r²SCAN+rVV10 points that settle a saddle, and its search for lower states, in the DFT code (65 atoms): 74 s on one H100.", "r²SCAN+rVV10 single point of a clean slab, with the search for lower states, in the DFT code (64 atoms): 1,027 s on 16 vCPUs (AMD EPYC).", "r²SCAN+rVV10 states of a free atom in the DFT code (1 atoms): 752 s on 8 vCPUs (AMD EPYC).", "r²SCAN+rVV10 single points for the adatom's vibrations in the DFT code, 2 runs (65 atoms): 26 to 27 s each on one H100.", "PBEsol relaxation of a bulk metal in the DFT code (1 atoms): 7 s on 8 vCPUs (AMD EPYC).", "PBEsol relaxation of a clean slab, 2 runs (64 atoms): 21 to 217 s each on 16 vCPUs (AMD EPYC).", "PBEsol single point of a clean slab, with the search for lower states, in the DFT code (64 atoms): 193 s on 16 vCPUs (AMD EPYC).", "PBEsol states of a free atom in the DFT code (1 atoms): 100 s on 8 vCPUs (AMD EPYC).", "PBEsol points that settle a minimum, and its search for lower states, in the DFT code, 2 runs (65 atoms): 26 to 36 s each on one H100.", "PBEsol points that settle a saddle, and its search for lower states, in the DFT code (65 atoms): 27 s on one H100.", "RPBE relaxation of a bulk metal in the DFT code (1 atoms): 8 s on 8 vCPUs (AMD EPYC).", "RPBE relaxation of a clean slab, 2 runs (64 atoms): 15 to 217 s each on 16 vCPUs (AMD EPYC).", "RPBE single point of a clean slab, with the search for lower states, in the DFT code (64 atoms): 237 s on 16 vCPUs (AMD EPYC).", "RPBE states of a free atom in the DFT code (1 atoms): 22 s on 8 vCPUs (AMD EPYC).", "RPBE points that settle a minimum, and its search for lower states, in the DFT code, 2 runs (65 atoms): 29 to 30 s each on one H100.", "RPBE points that settle a saddle, and its search for lower states, in the DFT code (65 atoms): 31 s on one H100."]}